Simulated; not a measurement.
{"formula": "SiP2O7", "space_group": "P2_1/c", "property": "lattice thermal conductivity", "of": {"temperature_K": 600}, "method": {"name": "the phonons' Boltzmann equation with three-phonon, four-phonon and isotope scattering, and wave-like tunnelling between branches, on forces from r²SCAN", "program": "The DFT code, phono3py 4.13 and FourPhonon 1.3, with our own scripts for the force constants", "known_error": "In our test of r²SCAN near 300 K on 44 crystals that are bonded in three dimensions, it lay typically 13% above single crystals' measured values and 50% above polycrystals', and one in ten was off by a factor of 2."}, "notes": ["The conductivity is a mean over directions, for the perfect lattice as it is at 0 K, whether or not that survives to this temperature.", "The force constants were fitted to the forces in 70 randomly displaced supercells, with Born charges found by perturbation theory with r²SCAN.", "The strongest bonds set the cubic forces' share, which says little of a loosely held atom.", "The carriers' medians are weighted by the heat that each mode carries, and that of the free path needn't be the product of the other two. These medians follow whichever modes still carry the heat, so more scattering can raise them.", "Branches are counted from the lowest at each wavevector.", "The phonons' mesh has 105 wavevectors, and a listed mode's share of the heat is that of all its equivalent wavevectors together. The modes nearest Γ also stand for the longer waves that the mesh misses, so their shares, and those of the lowest frequencies, depend on the mesh. The four-phonon rates are sampled at random, so the lifetime and share of a mode that is scattered mostly that way can be far off.", "Tunnelling between branches is in the conductivity, and is left out of the shares of the heat and of the medians.", "An element's sites are numbered in the order in which the structure lists them.", "Wavevectors q are in the reciprocal axes of the conventional cell.", "The remaining notes are on the crystal's structure and ground state.", "The gap in r²SCAN is typically 20 to 30% too narrow, by our tests."], "values": {"conductivity_W_per_m_K": 4.7, "conductivity_by_axis_W_per_m_K": {"a": 5.7, "b": 3.8, "c": 5.4}, "principal_conductivities_W_per_m_K": [3.8, 4.6, 5.8], "isotopically_pure_conductivity_W_per_m_K": 4.7, "conductivity_in_100_nm_grains_W_per_m_K": 4.2, "conductivity_by_axis_within_one_100_nm_grain_W_per_m_K": {"a": 5.1, "b": 3.4, "c": 4.6}, "frequency_below_which_heat_is_carried_in_100_nm_grains_cm-1": {"50%": 142, "90%": 456}, "percent_of_heat_by_the_lowest_three_branches_in_100_nm_grains": 39, "lattice_thermal_diffusivity_mm2_per_s": 1.5, "isochoric_heat_capacity_MJ_per_m3_K": 3.14, "heat_carriers": {"median_free_path_nm": 7.3, "median_speed_km_per_s": 3.7, "median_lifetime_ps": 2.2, "percent_of_heat_capacity_that_carries_half_the_heat": 1.2}, "frequency_below_which_heat_is_carried_cm-1": {"50%": 111, "90%": 416}, "percent_of_heat_by_frequency_cm-1": {"0 to 100": 44, "100 to 200": 26, "200 to 300": 12, "300 to 400": 7, "400 to 500": 4, "500 to 600": 4, "over 600": 3}, "percent_of_heat_by_branch": {"1": 17, "2": 16, "3": 15, "4": 3, "5": 5, "6": 3, "7 to 120": 41}, "modes_that_carry_the_most_heat": [{"branch": 1, "at": "q = (0, 0, 1/5)", "equivalent_wavevectors": 2, "frequency_cm-1": 41, "speed_km_per_s": 4.5, "lifetime_ps": 27, "percent_of_heat": 4.5}, {"branch": 2, "at": "q = (0, 1/3, 0)", "equivalent_wavevectors": 2, "frequency_cm-1": 54, "speed_km_per_s": 5.6, "lifetime_ps": 11, "percent_of_heat": 3.5}, {"branch": 3, "at": "q = (0, 0, 1/5)", "equivalent_wavevectors": 2, "frequency_cm-1": 69, "speed_km_per_s": 7.7, "lifetime_ps": 6.7, "percent_of_heat": 3.4}, {"branch": 1, "at": "q = (1/7, 0, −3/35)", "equivalent_wavevectors": 2, "frequency_cm-1": 50, "speed_km_per_s": 4.6, "lifetime_ps": 14, "percent_of_heat": 3.1}, {"branch": 2, "at": "q = (1/7, 0, −3/35)", "equivalent_wavevectors": 2, "frequency_cm-1": 52, "speed_km_per_s": 5.2, "lifetime_ps": 8.6, "percent_of_heat": 2.5}, {"branch": 1, "at": "q = (0, 1/3, 0)", "equivalent_wavevectors": 2, "frequency_cm-1": 45, "speed_km_per_s": 4.7, "lifetime_ps": 10, "percent_of_heat": 2.3}, {"branch": 2, "at": "q = (1/7, 0, −2/7)", "equivalent_wavevectors": 2, "frequency_cm-1": 66, "speed_km_per_s": 5.1, "lifetime_ps": 9.0, "percent_of_heat": 2.3}, {"branch": 2, "at": "q = (1/7, 1/3, −3/35)", "equivalent_wavevectors": 4, "frequency_cm-1": 70, "speed_km_per_s": 4.3, "lifetime_ps": 6.6, "percent_of_heat": 2.1}], "heat_capacity_weighted_anharmonic_linewidth_percent_of_frequency": 2.3, "cubic_forces_at_classical_thermal_displacements_percent_of_harmonic": 16, "four_phonon_percent_of_heat_carrying_phonons_scattering": 17, "tunnelling_percent_of_conductivity": 27}, "structure": {"cell": {"a": 4.729, "b": 12.032, "c": 9.079, "beta": 122.56}, "sites": [["Si", "4e", 0.068, 0.1494, 0.3467], ["P", "4e", 0.3308, 0.6974, 0.5525], ["P", "4e", 0.505, 0.5182, 0.804], ["O", "4e", 0.046, 0.7372, 0.5696], ["O", "4e", 0.1802, 0.0361, 0.262], ["O", "4e", 0.2187, 0.5646, 0.1421], ["O", "4e", 0.2436, 0.6874, 0.3672], ["O", "4e", 0.3515, 0.2363, 0.3358], ["O", "4e", 0.3877, 0.1108, 0.5631], ["O", "4e", 0.417, 0.5731, 0.6256]], "relaxed_in": "r²SCAN", "starting_structure": "a measured one from the Crystallography Open Database"}, "ground_state": {"method": "r²SCAN", "program": "dft", "energy_above_hull_meV_per_atom": 0, "magnetic_order": "none"}, "notes_on_the_results": {"notes": ["The direction of the lowest principal value lies along b.", "The conductivity would be 17% higher without four-phonon scattering, and unchanged in the relaxation-time approximation.", "Our own correction for the longest sound waves, which phono3py's mesh samples poorly, gives 12% of the conductivity.", "The grains' walls are taken to scatter every phonon. The conductivity in grains includes 1.3 W/(m K) of tunnelling, which was calculated again with the walls' scattering added to the modes' widths. The values by axis within one grain include tunnelling.", "Tunnelling isn't calculated again for the mean values without four-phonon scattering and with one isotope of each element, but is held at 1.3 W/(m K).", "By the fitted force constants, the lowest optical mode at Γ is 93 cm⁻¹, with 86% of its kinetic energy on O (31% on O2 and 22% on O6); and the lowest mode of the waves that double the cell, at q = (0, 1/2, 0), is 65 cm⁻¹, with 61% of its kinetic energy on O, 26% on P (14% on P1 and 12% on P2) and 12% on Si. A mode can be low because its atoms are heavy, so these shares needn't show which atom is held most loosely.", "A separate calculation of its harmonic spectrum, by frozen waves, found no imaginary mode at its own wavevectors."]}, "run_times": {"this_property": ["Drawing of randomly displaced supercells: 6 s on 4 vCPUs (AMD EPYC).", "r²SCAN single point, 74 runs: from 7 s (120 atoms, 2 k-points) to 38 s (200 atoms, 6 k-points) on 16 vCPUs, summing to 17 min.", "r²SCAN DFPT permittivity and Born charges with their ground state (40 atoms, 24 k-points, further k-points of its own for the field's response): 24 s on 16 vCPUs (AMD EPYC).", "phono3py and FourPhonon, phonon Boltzmann transport with three-phonon scattering and randomly sampled four-phonon processes, after a fit of force constants to given forces (40 atoms, 105 three-phonon q-points): 14 min on 16 vCPUs (AMD EPYC).", "Together these used 8.4 vCPU-hours."]}}